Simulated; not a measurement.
{"formula": "La3BiTe2", "space_group": "Immm", "property": "orbital make-up of the electronic states", "method": {"name": "r²SCAN+rVV10, with Löwdin's projections of the states", "program": "our DFT code", "known_error": "In our tests on 61 crystals, our DFT code and VASP agreed within 0.05 eV on a centre and 1 point on a share nine times in ten, but another choice of orbitals often changes a share by 10 to 60% of itself, and typically moves a centre by 0.1 eV, or by 0.3 for an early metal's d and 0.7 for a metal's p."}, "notes": ["Our DFT code projects the states on free atoms' orbitals, made orthogonal by Löwdin's method, and our own script averages over energy, so counts and shares are approximate.", "A shell's centre is the mean energy of the middle 80% of its filled states, over all its element's atoms, and its marks are the means around their 10% and 90% points. Its count includes its share of the bonds, so a formally empty shell has one too.", "Energies are from the Fermi level, and states are counted down to −12 eV, or −17 for La 5d, Bi 6s, Bi 6p, Te 5s and Te 5p. A shell may have gaps between its marks, so its centre is a mean and needn't be a level. Weight in a distant band can pull a mark far out, and the centre too.", "Densities of states are of both spins, and are converged to about 5%, except beside narrow peaks and in dips. Those at the Fermi level are averaged over about 0.1 eV, so beside a steep edge they take in its tail.", "The rest of the states lies in shells that aren't named, such as most elements' outer s, or in no orbital, as between the atoms. Most metals' empty p shells aren't projected on, so their neighbours' counts and shares take in part of that weight.", "The d shell of La is wide enough to take in part of the neighbours' states, so its weight in the filled states and at the Fermi level can be too high.", "The f shell of La is empty in the free atom, so its count is mixed in from other states, and its weight in the filled states and at the Fermi level depends much on the projection.", "These states are calculated without spin–orbit coupling, which would split Bi 6p and Te 5p."], "structure": {"cell": {"a": 4.622, "b": 6.52, "c": 13.786}, "sites": [["La", "2a", 0, 0, 0], ["La", "4i", 0, 0, 0.3337], ["Bi", "2d", 0.5, 0, 0.5], ["Te", "4j", 0.5, 0, 0.1667]], "relaxed_in": "r²SCAN+rVV10", "starting_structure": "a calculated one from the Alexandria database"}, "values": {"filled_shells": {"La 5d": {"electrons_per_atom": 2.1, "centre_eV": null, "lower_mark_eV": null, "upper_mark_eV": -0.3}, "La 4f": {"electrons_per_atom": 0.2, "centre_eV": -1.94, "lower_mark_eV": -4.1, "upper_mark_eV": -0.1}, "Bi 6s": {"electrons_per_atom": 1.5, "centre_eV": -10.99, "lower_mark_eV": -11.1, "upper_mark_eV": -10.8}, "Bi 6p": {"electrons_per_atom": 3.7, "centre_eV": -2.45, "lower_mark_eV": -3.5, "upper_mark_eV": -1.9}, "Te 5s": {"electrons_per_atom": 1.6, "centre_eV": -12.22, "lower_mark_eV": -12.4, "upper_mark_eV": -12.0}, "Te 5p": {"electrons_per_atom": 4.4, "centre_eV": -3.99, "lower_mark_eV": -4.7, "upper_mark_eV": -3.2}}, "states_at_the_fermi_level_per_eV_per_atom": 0.55, "mean_states_per_eV_per_atom_in_ranges_from_the_fermi_level": {"−1.5 to 0 eV": 0.22, "−0.3 to 0 eV": 0.46, "0 to 0.3 eV": 0.68, "0 to 1.5 eV": 3.05}, "shares_at_the_fermi_level_percent": {"La 5d": 71, "La 4f": 16, "Te 5p": 4, "Bi 6p": 3, "the rest": 5}, "states_at_the_fermi_level_per_eV_per_atom_of_its_element": {"La 5d": 0.78, "La 4f": 0.18, "Bi 6s": 0.004, "Bi 6p": 0.11, "Te 5s": 0.003, "Te 5p": 0.061}}, "ground_state": {"method": "r²SCAN+rVV10", "program": "our DFT code", "energy_above_hull_meV_per_atom": 0, "magnetic_order": "none"}, "notes_on_the_results": {"notes": ["Part of La 5d lies far down, among the s bands, which pull its lower mark down to −8.1 eV, and can pull its centre too, which comes out at −2.89 eV, so neither is given as a value.", "Within 1.5 eV of the Fermi level the density of states, per eV and atom and averaged over about 0.1 eV, is highest (14.10) at the upper end of that range. Within 1.5 eV of the Fermi level it is lowest (0.004) at −1.45 eV."]}, "run_times": {"this_property": ["Our DFT code, r²SCAN+rVV10 single point with density of states (6 atoms, 8×8×8 k-mesh, 15×15×15 k-mesh for the density of states): 35 s on 16 vCPUs (AMD EPYC)."]}}